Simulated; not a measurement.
{"film": "amorphous In–Ga–Zn oxide (In:Ga:Zn = 10:1:1)", "defect": "an oxygen vacancy", "method": "Plane-wave PAW DFT in VASP 6.6.1, with the potentials In_d, Ga_d_GW, Zn, O and H, at 450 eV, in a periodic amorphous cell of about 72 metal atoms, made self-consistent at the one k-point (¼, ¼, ¼). Each run begins with a rough one in PBEsol, which in a charged cell gives a BRMIX warning, as it starts from neutral atoms. Every run is a single point at a structure that r²SCAN relaxed in our DFT code, in a cell that a learned potential had quenched. A defect's structure is a minimum from a search about one site. It needn't be the lowest there, nor its charge the stable one. The cell has one defect for about 100 O, and a uniform background cancels any charge. Its O are matched to the perfect film's by the least movement, which also names any vacant site, and a distance from the defect is from the nearest of that site and its H. r²SCAN and LAK are meta-GGAs, and HSE06 is a screened hybrid. A shift is a core electron's binding energy, as XPS sees it, less its element's mean in the perfect cell. An initial-state shift has no hole, and is that of the depth of r²SCAN's 1s level, for the metals too. A shift with the hole comes from the cost in total energy of taking an electron from one atom's O 1s, In 3d, Ga 2p or Zn 2p shell and out of the cell, while the valence electrons relax, without spin, and the atoms and the other core electrons are held. That cost less the 1s level's depth is set against its mean over eight O, or two atoms of that metal, drawn at random from the perfect cell, and the difference is added to the initial-state shift. A defect's cell is aligned with the perfect one on the levels of the half of the atoms that lie furthest from the defect. The atoms described are any hydroxyl's O, the nearest metal to any H on metal and, where electrons are trapped, the nearby metal or pair of metals whose spheres gain most s electrons in r²SCAN. Beside an H, those must also match the metals that hold the electrons in our DFT code. If that leaves no O or no metal, the most changed one is added, which is that within 4 Å whose 1s level the defect moves most, up or down. In, Ga and Zn count as bonded to O within 2.65, 2.35 and 2.5 Å, and to H within 2.45, 2.2 and 2.25, and H to O within 1.3.", "film's_making": "The film is modelled by 7 cubic, periodic and stoichiometric cells of 177 atoms, with no surface and no hydrogen of their own. A learned potential cooled each from a melt, at 30 K/ps from 1,900 to 700 K, at no pressure. Most compositions were cooled more slowly, but those like this one then tend to crystallise. 1 more of this film's cells was dropped for beginning to crystallise. r²SCAN relaxed the cells to zero pressure, though a cube keeps a shear stress of about 1 GPa, and aged them: it put a vacancy (neutral, and +2) or a proton at each O, or a hydride beside each metal atom, relaxed, undid that and relaxed again, and kept any form that was over 0.04 eV lower with no O–O or metal–metal bond. A wider search can still find lower ones. A sputtered or ALD film isn't made so, and its structure may differ.", "known_errors": "An initial-state shift can have the wrong sign beside a defect: in our first 450 or so defects, r²SCAN's hole added 0.4 to 1.0 eV at a hydroxyl, and took 0.3 to 1.0 eV from a metal with trapped electrons, 0.2 ± 0.1 from a hydride's metal and 0.1 ± 0.2 from an O beside a vacancy. Beside a charged defect that was alone, with no free carriers, the shifts would be roughly 0.2 eV higher for each positive charge and lower for each negative one, which can be 100% of them, and that isn't added. The few drawn atoms leave the zero of the shifts with a hole unsure by about 0.04 eV, or 8% of a shift of 0.5 eV. In five defects' cells, a cutoff of 600 eV or four k-points moved r²SCAN's shifts by at most 0.01 eV, or 2% of their mean size. Between gases, such shifts were within about 5% of those of PySCF with all electrons, though each metal had only two or three gases. No larger cell was tried, and no second code has repeated a film.", "lab_check": "Against hydroxyls' measured O 1s shifts in eight crystalline hydroxides and oxyhydroxides, r²SCAN's were 14% (0.16 eV) off on average, mostly too small, which passes our bar of 25%. LAK's and HSE06's were 12% off. In amorphous InGaZnO₄, ZnGa₂O₄ and ZnAl₂O₄, seven separations of O 1s from a metal's line, less the same in that metal's own oxide, were 92% (0.23 eV) off in r²SCAN, which misses that bar, though the sources themselves scatter by 0.1 to 0.3 eV. The shifts of metal–metal bonds in GaSe and InSe had the right sign and were 33% too small, but are too few for a test. No shift at a vacancy or a hydride was checked.", "series": "XPS shifts: oxygen vacancies in amorphous In–Ga–Zn oxide (In:Ga:Zn = 10:1:1)", "cell": {"name": "cell 7, site 128", "atoms_with_no_defect": "In60 Ga6 Zn6 O105", "side_Å": 13.43, "film's_density_g/cm³": 6.57}, "charge": "+2", "metals_about_the_vacant_site_in_the_perfect_film": "In4", "atoms_within_4_Å_of_the_defect_or_described_below,_by_their_numbers_in_this_cell,_xyz_in_Å": "the vacant site: 0.00 0.00 0.00; In 7: -1.30 0.37 -1.64; In 6: 0.59 -2.08 0.13; O 119: -0.54 -1.64 -1.63; O 154: -2.37 0.21 0.15; In 17: -1.58 -0.35 1.94; O 167: -0.26 1.38 2.11; In 18: 0.62 2.41 0.56; O 79: 0.27 -1.35 2.18; O 142: -0.81 2.34 -0.95; O 118: 2.34 1.60 -0.20; O 171: 2.52 -1.45 0.01; Zn 66: 1.03 0.34 3.23; O 172: -0.01 0.38 -3.57; O 149: -0.81 -3.56 0.49; In 36: 3.61 0.09 0.81; O 100: 2.80 0.62 2.67", "atoms": [{"line": "O 1s of atom 119", "is": "the most changed O within 4 Å", "neighbours_(and_how_many_O_each_metal_has)": "In at 2.14 Å (5 O), In at 2.15 Å (5 O), In at 2.26 Å (6 O), In at 2.40 Å (5 O)", "from_the_defect_Å": 2.37, "in_the_perfect_film": "In at 2.15 Å (5 O), In at 2.17 Å (6 O), In at 2.20 Å (6 O), In at 2.24 Å (6 O)", "moved_from_there_Å": 0.92, "initial-state_shift_in_r²SCAN_eV": 0.41, "of_which_the_change_from_the_perfect_film_eV": 0.55, "shift_with_the_hole_eV": {"r²SCAN": 0.19, "LAK": 0.21, "HSE06": 0.22}}, {"line": "In 3d of atom 6", "is": "the most changed metal within 4 Å", "neighbours": "O at 2.03, 2.07, 2.14, 2.21 and 2.28 Å; nearest metal In at 3.08 Å", "from_the_defect_Å": 2.16, "in_the_perfect_film": "O at 2.02, 2.07, 2.07, 2.17 and 2.36 Å; nearest metal In at 3.14 Å", "moved_from_there_Å": 0.29, "initial-state_shift_in_r²SCAN_eV": 0.39, "of_which_the_change_from_the_perfect_film_eV": 0.33, "shift_with_the_hole_eV": {"r²SCAN": 0.37, "LAK": 0.37, "HSE06": 0.39}}], "other_atoms_within_4_Å": {"columns": "the atom (and its neighbours), its distance from the defect in Å, its initial-state shift in r²SCAN, and the change in that from the perfect film, in eV", "rows": ["In 7 (5 O, was 6 O) 2.13 0.11 0.30", "O 154 (In3, was In4) 2.38 -0.58 0.10", "In 17 (5 O, was 6 O) 2.52 -0.30 0.03", "O 167 (In3Zn) 2.53 0.32 0.34", "In 18 (4 O, was 5 O) 2.55 0.40 0.32", "O 79 (In3Zn) 2.58 0.58 0.44", "O 142 (In2Ga) 2.65 0.42 0.34", "O 118 (In3) 2.84 0.18 0.09", "O 171 (In3) 2.91 0.07 0.21", "Zn 66 (4 O) 3.41 -0.11 0.18", "O 172 (In4) 3.59 0.25 0.51", "O 149 (In4) 3.69 0.06 -0.14", "In 36 (5 O) 3.70 -0.53 0.01", "O 100 (In2Zn) 3.92 -0.12 -0.11"]}, "initial-state_shifts_in_r²SCAN_of_the_cell's_104_O": {"mean_change_from_the_perfect_film_of_the_10_within_4_Å_eV": 0.23, "greatest_eV": {"here": 0.9, "at_the_same_sites_in_the_perfect_film": 0.99}, "number_over_+0.8_eV": {"here": 1, "at_the_same_sites_in_the_perfect_film": 1}}, "rough_addition_to_the_shifts_beside_the_defect_if_it_were_alone,_with_no_background_or_free_carriers,_as_a_point_charge_in_the_film's_calculated_static_permittivity_eV": 0.34, "mean_seconds_for_one_hole_on_16_vCPUs,_with_the_last_two_starting_from_r²SCAN's_orbitals": {"the start in PBEsol": 290, "r²SCAN": 418, "LAK": 576, "HSE06": 2720}, "run_times": ["r²SCAN ground state, with core levels and field gradients, in VASP, 2 runs (176 to 177 atoms): 556 to 959 s each on 16 vCPUs (AMD EPYC, Intel Xeon).", "single points with a core hole in r²SCAN, then LAK, then HSE06, in VASP, 2 runs (176 atoms): 3,510 to 4,501 s each on 16 vCPUs (AMD EPYC, Intel Xeon).", "LAK ground state, with core levels and field gradients, in VASP (176 atoms): 640 s on 16 vCPUs (Intel Xeon).", "HSE06 ground state, with core levels and field gradients, in VASP (176 atoms): 2,125 s on 16 vCPUs (Intel Xeon)."]}